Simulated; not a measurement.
{"formula": "CaBi3", "space_group": "Cmcm", "property": "orbital make-up of the electronic states", "method": {"name": "r²SCAN+rVV10, with Löwdin's projections of the states", "program": "our DFT code", "known_error": "In our tests on 61 crystals, our DFT code and VASP agreed within 0.05 eV on a centre and 1 point on a share nine times in ten, but another choice of orbitals often changes a share by 10 to 60% of itself, and typically moves a centre by 0.1 eV, or by 0.3 for an early metal's d and 0.7 for a metal's p."}, "notes": ["Our DFT code projects the states on free atoms' orbitals, made orthogonal by Löwdin's method, and our own script averages over energy, so counts and shares are approximate.", "A shell's centre is the mean energy of the middle 80% of its filled states, over all its element's atoms, and its marks are the means around their 10% and 90% points. Its count includes its share of the bonds, so a formally empty shell has one too.", "Energies are from the Fermi level, and states are counted down to −17 eV. A shell may have gaps between its marks, so its centre is a mean and needn't be a level. Weight in a distant band can pull a mark far out, and the centre too.", "Densities of states are of both spins, and are converged to about 5%, except beside narrow peaks and in dips. Those at the Fermi level are averaged over about 0.1 eV, so beside a steep edge they take in its tail.", "The rest of the states lies in shells that aren't named, such as most elements' outer s, or in no orbital, as between the atoms. Most metals' empty p shells aren't projected on, so their neighbours' counts and shares take in part of that weight.", "The empty d shell of Ca is projected on for the shares, and not for the counts.", "The d shell of Ca is wide enough to take in part of the neighbours' states, so its weight at the Fermi level can be too high.", "These states are calculated without spin–orbit coupling, which would split Bi 6p."], "values": {"filled_shells": {"Bi 6s": {"electrons_per_atom": 1.9, "centre_eV": -10.91, "lower_mark_eV": -12.4, "upper_mark_eV": -6.7}, "Bi 6p": {"electrons_per_atom": 3.5, "centre_eV": -2.62, "lower_mark_eV": -5.9, "upper_mark_eV": -0.7}}, "states_at_the_fermi_level_per_eV_per_atom": 0.56, "mean_states_per_eV_per_atom_in_ranges_from_the_fermi_level": {"−1.5 to 0 eV": 0.47, "−0.3 to 0 eV": 0.57, "0 to 0.3 eV": 0.44, "0 to 1.5 eV": 0.46}, "shares_at_the_fermi_level_percent": {"Bi 6p": 76, "Ca 3d": 14, "Bi 6s": 6, "the rest": 4}, "states_at_the_fermi_level_per_eV_per_atom_of_its_element": {"Ca 3d": 0.32, "Bi 6s": 0.042, "Bi 6p": 0.56}}, "structure": {"cell": {"a": 4.772, "b": 23.396, "c": 4.501}, "sites": [["Ca", "4c", 0, 0.0707, 0.25], ["Bi", "4c", 0, 0.4492, 0.25], ["Bi", "4c", 0, 0.6818, 0.25], ["Bi", "4c", 0, 0.8164, 0.25]], "relaxed_in": "r²SCAN+rVV10", "starting_structure": "a calculated one from the Alexandria database"}, "ground_state": {"method": "r²SCAN+rVV10", "program": "our DFT code", "energy_above_hull_meV_per_atom": 50, "magnetic_order": "none"}, "notes_on_the_results": {"notes": ["Within 1.5 eV of the Fermi level the density of states, per eV and atom and averaged over about 0.1 eV, is highest (0.64) at the upper end of that range. Within 1.5 eV of the Fermi level it is lowest (0.34) at −0.85 eV."]}, "run_times": {"this_property": ["Our DFT code, r²SCAN+rVV10 single point with density of states, 2 runs (8 atoms, 8×8×8 k-mesh, 2,940-point k-mesh for the density of states): 44 s each on 16 vCPUs (AMD EPYC).", "Of these, the runs added for the analysis of the shells (methods run: r²SCAN+rVV10) used 12 vCPU-minutes.", "Of these, the runs added for the analysis of the Fermi level (methods run: r²SCAN+rVV10) used 12 vCPU-minutes.", "A calculation may also rest on runs that weren't added for it."]}}